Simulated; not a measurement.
{"formula": "Ba3Fe2WO9", "space_group": "P6_3mc", "property": "surface energy and band edges", "of": {"face": "(1 0 -1 0)", "termination": "BaO (out of Ba2FeWO2), with 2 O at 0.89 Å, BaFeWO (out of Ba2FeWO2) at 1.64 Å and 4 O at 2.46 Å beneath it as cut"}, "method": {"name": "r²SCAN+U (U = 2.5 eV on Fe and 3 eV on W) on a slab, with HSE06 for the band edges that are marked so", "program": "dft", "known_error": "Magnets with a gap are untested, and on ten faces of other crystals ionisation energies were on average 0.8 eV too low in r²SCAN and 0.4 eV off in HSE06, and up to 1.7 and 1.1 too low. No slab in those tests had a U."}, "notes": ["The slab was started in the crystal's magnetic order, and no other was tried at the face.", "The band edges are the crystal's own, and leave out the face's states in the gap.", "The moments are sizes, for each element's outermost atoms, however deep those lie. Each is within a sphere whose radius is about 0.4 of its atom's shortest bond, so a change in that bond at the face changes the value by that alone.", "The cut isn't flat, but goes round some atoms.", "The cut breaks 29.3 Ba–O (2.85 to 2.92 Å) and 4.9 Fe–O (1.91 to 2.18 Å) bonds per nm², for the two new faces together.", "With a U, the d or f electrons at a face may have several states, and no other was sought.", "The slab is bare and stoichiometric. A learned potential (PET-OMat) chose its cut and starting positions, from which r²SCAN+U relaxed it, with its middle held. A reconstruction may have been missed.", "The values leave out spin–orbit coupling.", "The remaining notes are on the crystal's structure and ground state.", "In our tests on oxides, the gap in r²SCAN with a U missed measured ones by 0.5 eV on average, and was about as often too wide as too narrow.", "r²SCAN+U can choose the wrong magnetic order, or give one to a crystal that really has none."], "values": {"surface_energy_J_per_m2": 0.97, "ionisation_energy_eV": 4.58, "electron_affinity_eV": 1.9, "ionisation_energy_hse06_eV": 5.22, "electron_affinity_hse06_eV": 1.64, "gap_at_face_eV": 2.4, "filled_surface_states_above_valence_top_eV": 0.29, "tensile_surface_stress_averaged_over_directions_N_per_m": 1.0, "outer_atoms_move_out_from_slab_middle_A": {"O": -0.13, "Ba": -0.22}, "moment_within_spheres_of_topmost_atoms_μB": {"Fe": 3.64}, "their_moment_within_spheres_in_the_crystal_μB": {"Fe": 3.8}}, "structure": {"cell": {"a": 5.778, "c": 14.167}, "sites": [["Ba", "2a", 0, 0, 0], ["Ba", "2b", "1/3", "2/3", 0.147], ["Ba", "2b", "1/3", "2/3", 0.8361], ["Fe", "2a", 0, 0, 0.2389], ["Fe", "2b", "1/3", "2/3", 0.6036], ["W", "2b", "1/3", "2/3", 0.4048], ["O", "6c", 0.1652, 0.8348, 0.6677], ["O", "6c", 0.1724, 0.8276, 0.3333], ["O", "6c", 0.484, 0.516, 0.4922]], "relaxed_in": "r²SCAN+U (U = 2.5 eV on Fe and 3 eV on W)", "starting_structure": "a calculated one from the Materials Project", "slab": {"atoms": 120, "thickness_A": 20.0, "surface_cell": {"a": 5.78, "b": 14.17, "gamma": 90.0}}}, "ground_state": {"method": "r²SCAN+U", "program": "dft", "energy_above_hull_meV_per_atom": 0, "magnetic_order": "antiferromagnetic"}, "run_times": {"this_property": ["The learned potential PET-OMat, first guess at the structure, which DFT may not use (30 atoms): 8 s on 4 vCPUs (Intel Xeon).", "The learned potential PET-OMat, screening and relaxations of candidate slabs, 5 runs: from 1.7 min (at most 96 atoms, 1 face) to 11 min (at most 200 atoms, 9 faces) on 16 vCPUs, summing to 21 min.", "r²SCAN+U relaxation in a fixed cell (90 atoms, 6 k-points, spin-polarised, cell with vacuum, 7 steps): 10 s on one H100 GPU.", "r²SCAN+U relaxation in a fixed cell (90 atoms, 9 k-points, spin-polarised, cell with vacuum, 9 steps): 8.3 min on 16 vCPUs (AMD EPYC).", "r²SCAN+U single point, 2 runs (90 atoms, spin-polarised, cell with vacuum): 2.2 min (8 k-points) and 3.2 min (10 k-points) on 16 vCPUs (Intel Xeon).", "r²SCAN+U single point, 3 runs (30 atoms, spin-polarised): from 1.9 min (40 k-points) to 4.2 min (80 k-points) on 4 vCPUs (Intel Xeon 6975P-C), summing to 8.4 min.", "r²SCAN+U relaxation in a fixed cell, 4 runs (spin-polarised, cell with vacuum): from 2.6 min (90 atoms, 3 k-points, 7 steps) to 17 min (150 atoms, 8 k-points, 8 steps) on 16 vCPUs, summing to 31 min.", "r²SCAN+U single point, 21 runs (spin-polarised): from 37 s (60 atoms, 16 k-points) to 19 min (150 atoms, 8 k-points, cell with vacuum) on 16 vCPUs, summing to 1.8 h.", "r²SCAN+U single point (30 atoms, 32 k-points, spin-polarised): 32 s on 4 vCPUs (Intel Xeon).", "r²SCAN+U single point, 5 runs (spin-polarised, cell with vacuum): from 18 min to 39 min (both of those: 150 atoms, 40 k-points) on 32 vCPUs, summing to 2.3 h.", "r²SCAN+U single point with band energies, 3 runs (bands at 18 k-points, spin-polarised, cell with vacuum): from 7.4 min (120 atoms, 8 k-points) to 15 min (150 atoms, 10 k-points) on 16 vCPUs (AMD EPYC), summing to 35 min.", "r²SCAN+U single point with band energies (30 atoms, 32 k-points, bands at 1 k-point, spin-polarised): 33 s on 4 vCPUs (Intel Xeon).", "HSE06 single point, 4 runs (spin-polarised): from 82 s (30 atoms, 32 k-points) to 22 min (90 atoms, 9 k-points, cell with vacuum) on 16 vCPUs (AMD EPYC), summing to 37 min.", "Together these used 140 vCPU-hours and 10 s of an H100.", "These runs were for 7 cuts of its faces together."]}}